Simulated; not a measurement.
{"formula": "CaF2", "space_group": "Fm-3m", "property": "lattice thermal conductivity", "of": {"temperature_K": 300}, "method": {"name": "the phonons' Boltzmann equation with three-phonon, four-phonon and isotope scattering, and wave-like tunnelling between branches, on forces from r²SCAN", "program": "The DFT code, phono3py 4.13 and FourPhonon 1.3, with our own scripts for the force constants", "known_error": "In our test of r²SCAN near 300 K on 44 crystals that are bonded in three dimensions, it lay typically 13% above single crystals' measured values and 50% above polycrystals', and one in ten was off by a factor of 2."}, "notes": ["The conductivity is a mean over directions, for the perfect lattice as it is at 0 K, whether or not that survives to this temperature.", "The force constants were fitted to the forces in 70 randomly displaced supercells, with Born charges found by perturbation theory with r²SCAN.", "The strongest bonds set the cubic forces' share, which says little of a loosely held atom.", "The carriers' medians are weighted by the heat that each mode carries, and that of the free path needn't be the product of the other two. These medians follow whichever modes still carry the heat, so more scattering can raise them.", "Branches are counted from the lowest at each wavevector.", "The phonons' mesh has 4,913 wavevectors, and a listed mode's share of the heat is that of all its equivalent wavevectors together. The modes nearest Γ also stand for the longer waves that the mesh misses, so their shares, and those of the lowest frequencies, depend on the mesh.", "Tunnelling between branches is in the conductivity, and is left out of the shares of the heat and of the medians. Tunnelling isn't calculated again for any figure in grains, with one isotope or without four-phonon scattering.", "The grains' walls are taken to scatter every phonon.", "Wavevectors q are in the reciprocal axes of the conventional cell.", "The remaining notes are on the crystal's structure and ground state.", "The gap of a halide in r²SCAN is typically 25 to 35% too narrow, by our tests."], "caution": "The crystal's structure or ground state is in some doubt; see the notes after the results.", "structure": {"cell": {"a": 5.439}, "sites": [["Ca", "4a", 0, 0, 0], ["F", "8c", 0.25, 0.25, 0.25]], "relaxed_in": "r²SCAN", "starting_structure": "a measured one from the Crystallography Open Database"}, "values": {"conductivity_W_per_m_K": 11, "isotopically_pure_conductivity_W_per_m_K": 11, "conductivity_in_100_nm_grains_W_per_m_K": 8.7, "lattice_thermal_diffusivity_mm2_per_s": 4.1, "isochoric_heat_capacity_MJ_per_m3_K": 2.7, "heat_carriers": {"median_free_path_nm": 9.1, "median_speed_km_per_s": 3.6, "median_lifetime_ps": 2.2, "percent_of_heat_capacity_that_carries_half_the_heat": 4.6}, "frequency_below_which_heat_is_carried_cm-1": {"50%": 135, "90%": 273}, "percent_of_heat_by_frequency_cm-1": {"0 to 50": 16, "50 to 100": 21, "100 to 150": 18, "150 to 200": 16, "200 to 250": 13, "250 to 300": 12, "over 300": 4}, "percent_of_heat_by_branch": {"1": 17, "2": 30, "3": 31, "4": 5, "5": 7, "6": 6, "7 to 9": 5}, "modes_that_carry_the_most_heat": [{"branch": 3, "at": "q = (2/17, 0, 0)", "equivalent_wavevectors": 6, "frequency_cm-1": 52, "speed_km_per_s": 7.2, "lifetime_ps": 32, "percent_of_heat": 3.4}, {"branch": 1, "at": "q = (1/17, 1/17, 1/17)", "equivalent_wavevectors": 8, "frequency_cm-1": 25, "speed_km_per_s": 4.0, "lifetime_ps": 63, "percent_of_heat": 3.0}, {"branch": 2, "at": "q = (1/17, 1/17, 1/17)", "equivalent_wavevectors": 8, "frequency_cm-1": 25, "speed_km_per_s": 4.0, "lifetime_ps": 63, "percent_of_heat": 3.0}, {"branch": 2, "at": "q = (2/17, 2/17, 0)", "equivalent_wavevectors": 12, "frequency_cm-1": 44, "speed_km_per_s": 4.2, "lifetime_ps": 49, "percent_of_heat": 3.0}, {"branch": 3, "at": "q = (1/17, 1/17, 1/17)", "equivalent_wavevectors": 8, "frequency_cm-1": 40, "speed_km_per_s": 6.5, "lifetime_ps": 20, "percent_of_heat": 2.5}, {"branch": 3, "at": "q = (3/17, 1/17, 1/17)", "equivalent_wavevectors": 24, "frequency_cm-1": 82, "speed_km_per_s": 6.8, "lifetime_ps": 8.5, "percent_of_heat": 2.4}, {"branch": 2, "at": "q = (3/17, 3/17, 1/17)", "equivalent_wavevectors": 24, "frequency_cm-1": 66, "speed_km_per_s": 4.0, "lifetime_ps": 20, "percent_of_heat": 1.7}, {"branch": 2, "at": "q = (3/17, 1/17, 1/17)", "equivalent_wavevectors": 24, "frequency_cm-1": 45, "speed_km_per_s": 4.0, "lifetime_ps": 13, "percent_of_heat": 1.3}], "heat_capacity_weighted_anharmonic_linewidth_percent_of_frequency": 2.6, "cubic_forces_at_classical_thermal_displacements_percent_of_harmonic": 19, "four_phonon_percent_of_heat_carrying_phonons_scattering": 12, "tunnelling_percent_of_conductivity": 5}, "measured": ["The measured thermal conductivity of the lattice is 9.7 W/(m K), at room temperature, by a dynamic two-strip method (quoted by Faraji et al., arXiv:2102.06745, 2021).", "Defects scatter too, so a real sample's value tends to lie below a perfect crystal's.", "Measured: thermal conductivity 9.7 W/(m K).", "Measured: thermal conductivity 10 W/(m K) (fluorite, 273 K).", "Measured: thermal conductivity 10 W/(m K) (cubic)."], "ground_state": {"method": "r²SCAN", "program": "dft", "energy_above_hull_meV_per_atom": 0, "magnetic_order": "none"}, "notes_on_the_results": {"notes": ["The conductivity would be 16% higher without four-phonon scattering, and 3% lower in the relaxation-time approximation.", "Our own correction for the longest sound waves, which phono3py's mesh samples poorly, gives 7% of the conductivity.", "A separate calculation of its harmonic spectrum, by frozen waves, found no imaginary mode at its own wavevectors.", "The remaining notes are on the crystal's structure and ground state.", "Only estimates put some other structures of this formula higher, so one may still be lower. They rest partly on a stored DFT result in the DFT code's r²SCAN+rVV10, shifted by a fit to the scale of the DFT code's r²SCAN, and partly on a structure that a learned potential relaxed, and DFT didn't."]}, "run_times": {"this_property": ["Drawing of randomly displaced supercells: 1 s on 4 vCPUs (AMD EPYC).", "r²SCAN single point, 74 runs: from 4 s (18 atoms, 2×2×2 k-mesh) to 38 s (30 atoms, 24 k-points) on 4 vCPUs, summing to 12 min.", "r²SCAN DFPT permittivity and Born charges with their ground state (3 atoms, 6×6×6 k-mesh): 3 s on 4 vCPUs (Intel Xeon).", "phono3py and FourPhonon, phonon Boltzmann transport with three-phonon scattering and randomly sampled four-phonon processes, after a fit of force constants to given forces (3 atoms, 4,913 three-phonon q-points): 95 s on 16 vCPUs (AMD EPYC).", "Together these used 73 vCPU-minutes."]}}